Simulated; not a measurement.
{"defect": "a vacancy of O", "place": "8.4 Å from the electrode's outer plane at interface 2, in the amorphous Al₂O₃", "stack": "amorphous Al₂O₃ between W(110) electrodes", "series": ["A vacancy of O, in a stack of amorphous Al₂O₃ between W(110) electrodes, by its depth", "A vacancy of O in the middle of the oxide, for amorphous Al₂O₃ between electrodes, by the electrode"], "model": "The clean cell has 245 atoms and an area of 114 Å², with sides of 10.4 and 11.0 Å. It repeats the electrode and the oxide with no vacuum, so it's a shorted capacitor with two interfaces, whose outer planes of metal are 18.2 Å apart. The electrode is 5 atomic planes of bcc W(110). It has r²SCAN's lattice. The oxide has its exact formula, with no further oxygen for the electrode. So thin a glass lies partly in layers along the electrodes. The learned potential PET-MAD melted the oxide and cooled it over 19 ps to its bulk's density, with springs that kept the electrode whole and the layers from mixing. r²SCAN took the lowest of 3 such stacks, tried 42 local disturbances on it (none of the last round lowered it by over 0.06 eV), and relaxed its atoms and period. It is one model, and a real interface has many structures. A barrier comes from a straight line through the oxide's inner potentials, extended towards the metal, though in a glass they can bend. ", "method": "Plane-wave PAW DFT, with waves that fade out about a cutoff of 510 eV and end at 561, a shifted 2×2×1 k-mesh and 0.2 eV of Gaussian smearing, extrapolated to none. The meta-GGA r²SCAN and the screened hybrid HSE06 each relaxed all the atoms, and the meta-GGA LAK is a single point on r²SCAN's structures. Each functional's last run had a search for lower electronic states, and a free spin unless a note says otherwise. A hybrid gives the oxide the widest gap of these, and is the least suited to the metal. The learned potential PET-MAD relaxed 28 starts at this site. r²SCAN relaxed 4 of the resulting forms and the unrelaxed site, and then the lowest with its ions moved as for a higher and a lower charge. HSE06 began from r²SCAN's lowest, from any near rival of another charge, from the unrelaxed site, and with those moves if a level lay near the Fermi level. Before r²SCAN's lowest form was chosen, another learned potential relaxed 64 distortions of the best so far, which gave no new form to try. The lattice is the clean stack's. Every formation energy includes r²SCAN's step to a 4×4×1 mesh, which is +0.00 eV. The oxide's band edges are its bulk's in the same functional, lined up by the potential at its inner atoms. A glass's lie in the tails of its bands. The cell is neutral, so any charge on the defect comes from the electrodes, whose Fermi level sets it. Every value is for this cell's 8.8 × 10¹³ defects per cm², with no correction to a lone defect. Inside the oxide that density favours smaller charges, lowers a positive defect's levels and raises a negative one's. No value has vibrations or temperature.", "known_errors": "Against 10 measured barriers for electrons, in stacks with stoichiometric interfaces, HSE06 was 1.34 eV off on average (42% of their size), mostly too low. That failed our check, as it did no better between like cases than predicting no change. Against 8 measured barriers for electrons, in stacks with oxidised interfaces, HSE06 was 0.80 eV off on average (25% of their size), mostly too low. That failed our check, as it did no better between like cases than predicting no change. A defect's shift of the barrier had the measured sign in 9 of 9 cases in HSE06, as a median over sites, though 7 of those medians were under 0.1 eV. No formation energy or size of a shift was checked. Where this model's barriers differ from a real gate's, a defect inside the oxide can take another charge there, and its energy differs by about its charge times that. In r²SCAN, doubling the cell's area (at one k-point) lowered the formation energies of charged defects inside the oxide by 0.07 to 0.21 eV in HfO₂ (four cases, averaging 3.5% of their mean size) and by 0.4 to 0.5 eV in SiO₂ (three, 23%). It moved two in amorphous Al₂O₃ by −0.1 and +0.7 eV, the second of which had rebuilt the small cell's glass, and two at an interface by up to 0.06 eV. A harder search, from other random starts, agreed within 0.02 eV in 22 of 23 sampled cases, and lowered one O vacancy in a glass by 1.4 eV (23%). Both used only PET-MAD. Further starts from another learned potential lowered 5 of 50 cases by over 0.1 eV, by a median of 0.4 eV (19%) and up to 4.8, and the method says whether this case had those. No search annealed, so a lower form can still be missed, above all in a glass.", "notes": ["In HSE06 the bonding also changed over 5 Å from the defect (Al90–O181, O155–Al215, O134–Al142 and Al137–O223), which is particular to this model, and the bands' shifts include that dipole.", "In LAK charge 0 is as low, within 0.01 eV.", "In r²SCAN charge +2 is only 0.05 eV higher, and may well be the lower for a lone defect.", "By a continuum model that is good to about a factor of two, with a charge of +2 its periodic copies raise the formation energy by roughly 0.4 eV, against a lone defect's between the same electrodes.", "In HSE06, LAK and r²SCAN the program warned that some Bader basins are unstable, as they can be in a metal, so those atoms' charges are less sure."], "conventions": "A formation energy exchanges atoms with O₂ molecules. Edges and peaks count from the Fermi level, and the near atoms' places from the defect, with z rising through the oxide from interface 1 to 2. The barrier runs from the Fermi level to the oxide's conduction edge, and HSE06's is for its own relaxed stack. The bands' shift fades towards a far electrode because the two are shorted. A peak is one in the density of Kohn–Sham states on the oxide's atoms near the defect, between −5 and +2.8 eV, and isn't a charge transition level. An orbital of both spins that lay wholly on those atoms would count as two states. The defect's charge state counts from the clean site, and is inferred from the count of electrons, the spin and the electrode's gain of Bader electrons, where those agree. Other charge states are given if they were found within 0.7 eV in r²SCAN, or 0.35 in HSE06. The electrode's gain is a tenth to four fifths of the charge, since the oxide's polarisation offsets part of it, and its outer layer can take part. The energy of moving this site's O atom elsewhere is the vacancy's formation energy plus that of the O in its new place, in a separate cell with r²SCAN's structure, so the two don't interact. A negative scavenging energy means that the electrode's interior would take it. An O that is added at the interface often takes another's site and pushes that one along it or into the oxide, so its energy depends on this model's structure.", "the_site_in_the_clean_stack_in_r²SCAN": [{"atom": "O189", "bonds_angstrom": ["Al 1.77", "Al 1.81", "Al 1.89"], "bader_charge": -1.72}], "formation_energy_eV": {"HSE06": 6.34, "LAK": 6.72, "r²SCAN": 6.75}, "inferred_charge_state": {"HSE06": "+2", "LAK": "+2", "r²SCAN": "0"}, "other_charge_states_found_eV_higher": {"HSE06": {"0": 0.17}, "LAK": {"+1": 0.41, "0": 0.0}, "r²SCAN": {"+1": 0.31, "+2": 0.05}}, "scavenging_energies_eV": {"between the electrode's inner atoms": {"HSE06": 7.05, "LAK": 7.46, "r²SCAN": 7.05}}, "moving_its_O_to_the_nearer_interface_eV": {"HSE06": 2.26, "LAK": 2.53, "r²SCAN": 2.41}, "electron_barrier_of_the_clean_interface_eV": {"LAK": 1.17, "r²SCAN": 1.12}, "agreement_of_the_functionals": {"formation_energy": "the same sign in all, with a spread of 0.41 eV, or 6% of its mean size"}, "relaxed_structure": {"HSE06": {"bonds_angstrom": {"Al235": {"O172": 1.75, "O180": 1.75, "O140": 1.78, "O209": 1.81}, "Al120": {"O112": 1.76, "O98": 1.76, "O240": 1.77, "O226": 1.84}, "Al167": {"O240": 1.76, "O133": 1.77, "O180": 1.78, "O138": 1.78}}, "distances_across_the_vacancy_angstrom": {"Al235–Al167": {"now": 3.28, "clean": 2.75}, "Al120–Al167": {"now": 3.23, "clean": 2.76}, "Al235–Al120": {"now": 4.59, "clean": 3.5}}, "new_bonds_between_host_atoms_angstrom": {"Al90–O181": 2.09, "O112–Al224": 1.97, "O155–Al215": 2.17, "O202–Al241": 1.85, "O209–Al235": 1.81}, "broken_bonds_angstrom": {"O112–Al193": 3.09, "Al130–O195": 3.1, "O134–Al142": 2.7, "Al137–O223": 2.69, "O200–Al241": 2.98}, "largest_move_of_a_host_atom_angstrom": {"within 5 Å": 0.86, "beyond": 0.61}, "near_atoms_angstrom": {"O240": [-0.65, 1.23, -1.18], "Al120": [-1.1, 1.77, 0.44], "Al167": [-0.75, -0.32, -2.0], "O180": [0.74, -1.28, -1.82], "Al235": [2.04, -1.41, -0.66], "O226": [-0.35, 1.5, 2.1], "O98": [-2.69, 1.02, 0.57], "O140": [1.38, -2.66, 0.41], "O202": [1.61, -0.81, 2.46], "O133": [-2.27, -1.18, -1.69], "O195": [1.83, 2.71, 0.05], "O172": [3.26, -0.56, 0.27], "Al119": [0.46, 0.34, 3.27], "O94": [2.45, 0.92, -2.18], "O239": [-2.07, -1.77, 2.09], "Al151": [-3.11, -0.36, 1.62], "O112": [-1.05, 3.43, -0.11], "O138": [-0.31, 0.29, -3.62], "O209": [3.32, -1.85, -1.86]}}, "r²SCAN": {"bonds_angstrom": {"Al235": {"O180": 1.81, "O172": 1.85, "O140": 1.86}, "Al120": {"O98": 1.85, "O240": 1.86, "O226": 1.91, "O112": 1.94}, "Al167": {"O133": 1.79, "O240": 1.82, "O180": 1.83, "O138": 1.84}}, "distances_across_the_vacancy_angstrom": {"Al235–Al167": {"now": 2.75, "clean": 2.75}, "Al120–Al167": {"now": 2.85, "clean": 2.76}, "Al235–Al120": {"now": 3.18, "clean": 3.5}}, "new_bonds_between_host_atoms_angstrom": {"O202–Al241": 1.89}, "broken_bonds_angstrom": {"O200–Al241": 2.93}, "largest_move_of_a_host_atom_angstrom": {"within 5 Å": 0.82, "beyond": 0.09}}, "r²SCAN's other form, which is the lowest in LAK": {"bonds_angstrom": {"Al235": {"O172": 1.75, "O180": 1.75, "O140": 1.78, "O209": 1.81}, "Al120": {"O112": 1.76, "O98": 1.76, "O240": 1.77, "O226": 1.83}, "Al167": {"O240": 1.76, "O133": 1.77, "O180": 1.77, "O138": 1.78}}, "distances_across_the_vacancy_angstrom": {"Al235–Al167": {"now": 3.28, "clean": 2.75}, "Al120–Al167": {"now": 3.23, "clean": 2.76}, "Al235–Al120": {"now": 4.58, "clean": 3.5}}, "new_bonds_between_host_atoms_angstrom": {"Al90–O181": 2.09, "O112–Al224": 1.97, "O202–Al241": 1.85, "O209–Al235": 1.81}, "broken_bonds_angstrom": {"O112–Al193": 3.05, "Al130–O195": 3.09, "O134–Al142": 2.7, "Al137–O223": 2.68, "O200–Al241": 2.99}, "largest_move_of_a_host_atom_angstrom": {"within 5 Å": 0.85, "beyond": 0.6}}}, "other_minima_without_the_electronic_search": {"HSE06": [{"eV_higher": 0.17}, {"eV_higher": 0.43, "spin_in_the_oxide_muB": 1.0}], "r²SCAN": [{"eV_higher": 0.05}, {"eV_higher": 0.31, "spin_in_the_oxide_muB": 1.0}]}, "electrons": {"HSE06": {"oxide_edges_nearest_the_defect_in_the_clean_stack_eV": {"valence": -4.02}, "those_edges_as_the_layer_of_defects_shifts_them_eV": {"valence": -4.69, "conduction": 0.75}, "peaks_that_it_adds_in_that_gap": "none found", "bader_electrons_gained_by_the_electrode": 0.59, "bader_charges": {"Al235": 2.57, "Al120": 2.57, "Al167": 2.57}, "their_changes_from_the_clean_stack": {"Al235": -0.01, "Al120": -0.02, "Al167": -0.01}, "spin_on_the_near_atoms_muB": 0.0, "shift_of_the_oxide's_bands_eV_by_distance_from_that_interface": {"4 Å": -0.43, "7 Å": -0.74, "10 Å": -0.72, "12 Å": -0.53, "15 Å": -0.2}}, "LAK": {"oxide_edges_nearest_the_defect_in_the_clean_stack_eV": {"valence": -3.29}, "those_edges_as_the_layer_of_defects_shifts_them_eV": {"valence": -3.95, "conduction": 0.53}, "peaks_that_it_adds_in_that_gap": "none found", "bader_electrons_gained_by_the_electrode": 0.59, "bader_charges": {"Al235": 2.58, "Al120": 2.59, "Al167": 2.59}, "their_changes_from_the_clean_stack": {"Al235": -0.01, "Al120": -0.02, "Al167": -0.01}, "spin_on_the_near_atoms_muB": 0.0, "shift_of_the_oxide's_bands_eV_by_distance_from_that_interface": {"4 Å": -0.43, "7 Å": -0.73, "10 Å": -0.69, "12 Å": -0.52, "15 Å": -0.2}}, "r²SCAN": {"oxide_edges_nearest_the_defect_in_the_clean_stack_eV": {"valence": -3.24}, "those_edges_as_the_layer_of_defects_shifts_them_eV": {"valence": -3.15, "conduction": 1.22}, "peaks_that_it_adds_in_that_gap": [{"eV": -1.34, "state": "filled", "states_on_the_near_atoms": 1.8, "mostly_on": ["Al235", "Al120"]}], "bader_electrons_gained_by_the_electrode": -0.03, "bader_charges": {"Al235": 1.5, "Al120": 2.24, "Al167": 2.55}, "their_changes_from_the_clean_stack": {"Al235": -1.09, "Al120": -0.35, "Al167": -0.04}, "spin_on_the_near_atoms_muB": 0.0, "shift_of_the_oxide's_bands_eV_by_distance_from_that_interface": {"4 Å": 0.0, "7 Å": 0.02, "10 Å": 0.09, "12 Å": 0.04, "15 Å": 0.02}}}, "run_times": ["search of the defect's forms with the learned potential PET-MAD, 3 runs (244 to 246 atoms): 310 to 493 s each on 16 vCPUs (AMD EPYC, Intel Xeon).", "relaxation with r²SCAN, 17 runs (245 to 246 atoms): 70 to 764 s each on 16 vCPUs (AMD EPYC, AMD EPYC 9755, Intel Xeon, Intel Xeon 6975P-C, Intel Xeon Platinum 8488C).", "single point with r²SCAN, 5 runs (245 to 246 atoms): 230 to 1,411 s each on 32 vCPUs (AMD EPYC, AMD EPYC 9755, Intel Xeon).", "relaxation with r²SCAN, 7 runs (244 atoms): 130 to 1,818 s each on 32 vCPUs (AMD EPYC, Intel Xeon).", "relaxations with a learned potential, and not DFT, 3 runs (244 to 246 atoms): 9 to 11 s each on one shared H100.", "single point with r²SCAN, 5 runs (244 to 246 atoms): 13 to 35 s each on one H100.", "single point with HSE06 (245 atoms): 130 s on one H200.", "relaxation with HSE06, 7 runs (244 to 245 atoms): 25 to 58 s each on one H100.", "single point with HSE06, 5 runs (244 to 246 atoms): 126 to 170 s each on one H100.", "single point with LAK, 2 runs (245 to 246 atoms): 641 to 1,487 s each on 32 vCPUs (AMD EPYC, AMD EPYC 9755).", "single point with LAK, 4 runs (244 to 246 atoms): 37 to 50 s each on one H100.", "survey of an interstitial's places with the learned potential PET-MAD, 2 runs (246 atoms): 132 to 145 s each on 16 vCPUs (AMD EPYC).", "single point with PBEsol, 2 runs (245 to 246 atoms): 184 to 476 s each on 32 vCPUs (AMD EPYC, Intel Xeon).", "single point with PBEsol (246 atoms): 23 s on one H100."]}